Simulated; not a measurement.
{"series": "Adatoms on bare AlN(10-10)", "what_changes": "the adatom", "about": "These values are gathered from the members' own records, and the series may have further members that aren't given here. A pair of members is compared in the methods that have both. The methods disagree on it if two put it in opposite orders, each by more than any stated margin, and it's otherwise too close to tell if one is within that margin. Signs are counted likewise. A percentage is null where the mean size is within the margin. Agreement between methods doesn't show that they're right.", "quantities": [{"quantity": "barrier for hopping, in the easiest direction, in eV", "methods_and_checks": ["Plane-wave PAW in the DFT code. Sites and paths were searched on a learned potential that was corrected to each member's first method, and were converged in every semilocal one, while any hybrid's values are single points. A barrier for hopping is the highest saddle on the lowest route that was found from the adatom's lowest site to a copy of it, less that site's energy. On flat faces, mostly of metals, r²SCAN+rVV10's barriers have a median error of 26% against 87 measurements, which misses our mark of 20%. Only 9 of them weren't on metals."], "members": [{"member": "H", "r²SCAN+rVV10": 1.582, "rev-vdW-DF2": 1.533, "PBEsol": 1.547, "HSE06": 1.736}, {"member": "B", "note": "Its own record lists a doubt, and the adatom is only metastable on the surface. A rearranged structure has an adsorption energy of -5.13 eV in r²SCAN+rVV10.", "r²SCAN+rVV10": 1.558, "rev-vdW-DF2": 1.372, "PBEsol": 1.133, "HSE06": 1.572}, {"member": "C", "note": "Its own record lists a doubt.", "r²SCAN+rVV10": 2.279, "rev-vdW-DF2": 2.04, "PBEsol": 1.942, "HSE06": 2.303}, {"member": "N", "note": "Its own record lists a doubt.", "r²SCAN+rVV10": 1.651, "rev-vdW-DF2": 1.777, "PBEsol": 2.101, "HSE06": 1.832}, {"member": "F", "note": "Its own record lists a doubt.", "r²SCAN+rVV10": 0.615, "rev-vdW-DF2": 0.39, "PBEsol": 0.359, "HSE06": 0.821}, {"member": "Na", "r²SCAN+rVV10": 0.041, "rev-vdW-DF2": 0.044, "PBEsol": 0.063}, {"member": "Mg", "r²SCAN+rVV10": 0.178, "rev-vdW-DF2": 0.175, "PBEsol": 0.122, "HSE06": 0.224}, {"member": "Si", "r²SCAN+rVV10": 0.086, "rev-vdW-DF2": 0.077, "PBEsol": 0.221, "HSE06": 0.085}, {"member": "P", "note": "Its own record lists a doubt.", "r²SCAN+rVV10": 1.318, "rev-vdW-DF2": 1.191, "PBEsol": 1.07, "HSE06": 1.413}, {"member": "S", "note": "Its own record lists a doubt.", "r²SCAN+rVV10": 1.451, "rev-vdW-DF2": 1.436, "PBEsol": 1.558, "HSE06": 1.684}, {"member": "Ti", "note": "Its own record lists a doubt, and the adatom is only metastable on the surface. A rearranged structure has an adsorption energy of -4.13 eV in r²SCAN+rVV10.", "r²SCAN+rVV10": 0.78, "rev-vdW-DF2": 0.827, "PBEsol": 0.969, "HSE06": 0.675}, {"member": "V", "note": "Its own record lists a doubt.", "r²SCAN+rVV10": 0.642, "rev-vdW-DF2": 0.698, "PBEsol": 0.854, "HSE06": 0.415}, {"member": "Cr", "note": "Its own record lists a doubt.", "r²SCAN+rVV10": 0.229, "rev-vdW-DF2": 0.206, "PBEsol": 0.214, "HSE06": 0.307}, {"member": "Mn", "note": "Its own record lists a doubt.", "r²SCAN+rVV10": 0.349, "rev-vdW-DF2": 0.331, "PBEsol": 0.324, "HSE06": 0.391}, {"member": "Co", "note": "Its own record lists a doubt.", "r²SCAN+rVV10": 0.342, "rev-vdW-DF2": 0.464, "PBEsol": 0.669, "HSE06": 0.485}, {"member": "Ni", "note": "Its own record lists a doubt.", "r²SCAN+rVV10": 0.317, "rev-vdW-DF2": 0.378, "PBEsol": 0.197, "HSE06": 0.301}, {"member": "Cu", "r²SCAN+rVV10": 0.566, "rev-vdW-DF2": 0.53, "PBEsol": 0.479, "HSE06": 0.577}, {"member": "Zn", "r²SCAN+rVV10": 0.46, "rev-vdW-DF2": 0.316, "PBEsol": 0.375, "HSE06": 0.442}, {"member": "Ga", "note": "Its own record lists a doubt.", "r²SCAN+rVV10": 0.203, "rev-vdW-DF2": 0.153, "PBEsol": 0.11, "HSE06": 0.244}, {"member": "Ge", "note": "Its own record lists a doubt.", "r²SCAN+rVV10": 0.158, "rev-vdW-DF2": 0.193, "PBEsol": 0.308, "HSE06": 0.141}, {"member": "Y", "note": "Its own record lists a doubt.", "r²SCAN+rVV10": 0.82, "rev-vdW-DF2": 0.739, "PBEsol": 0.829, "HSE06": 0.673}, {"member": "Zr", "note": "Its own record lists a doubt.", "r²SCAN+rVV10": 0.93, "rev-vdW-DF2": 1.018, "PBEsol": 1.157, "HSE06": 0.891}, {"member": "Nb", "note": "Its own record lists a doubt.", "r²SCAN+rVV10": 0.717, "rev-vdW-DF2": 0.708, "PBEsol": 0.835, "HSE06": 0.679}, {"member": "Ru", "note": "Its own record lists a doubt.", "rev-vdW-DF2": 0.65}, {"member": "Rh", "r²SCAN+rVV10": 0.403, "rev-vdW-DF2": 0.464, "PBEsol": 0.637, "HSE06": 0.269}, {"member": "Pd", "note": "Its own record lists a doubt.", "r²SCAN+rVV10": 0.486, "rev-vdW-DF2": 0.481, "PBEsol": 0.443, "HSE06": 0.518}, {"member": "Ag", "note": "Its own record lists a doubt.", "r²SCAN+rVV10": 0.259, "rev-vdW-DF2": 0.237, "PBEsol": 0.212, "HSE06": 0.292}, {"member": "In", "note": "Its own record lists a doubt.", "r²SCAN+rVV10": 0.115, "rev-vdW-DF2": 0.093, "PBEsol": 0.081, "HSE06": 0.154}, {"member": "Sn", "note": "Its own record lists a doubt.", "r²SCAN+rVV10": 0.272, "rev-vdW-DF2": 0.245, "PBEsol": 0.317, "HSE06": 0.276}, {"member": "Sb", "r²SCAN+rVV10": 0.657, "rev-vdW-DF2": 0.585, "PBEsol": 0.519, "HSE06": 0.728}, {"member": "Hf", "note": "Its own record lists a doubt, and the adatom is only metastable on the surface. A rearranged structure has an adsorption energy of -6.10 eV in r²SCAN+rVV10.", "r²SCAN+rVV10": 1.077, "rev-vdW-DF2": 1.084, "PBEsol": 1.267, "HSE06": 0.99}, {"member": "Ta", "note": "Its own record lists a doubt, and the adatom is only metastable on the surface. A rearranged structure has an adsorption energy of -5.09 eV in r²SCAN+rVV10.", "r²SCAN+rVV10": 0.705, "rev-vdW-DF2": 0.82, "PBEsol": 0.981, "HSE06": 0.692}, {"member": "W", "note": "Its own record lists a doubt.", "r²SCAN+rVV10": 0.383, "rev-vdW-DF2": 0.543, "PBEsol": 0.69, "HSE06": 0.296}, {"member": "Re", "note": "Its own record lists a doubt.", "r²SCAN+rVV10": 0.249, "rev-vdW-DF2": 0.432, "PBEsol": 0.604, "HSE06": 0.216}, {"member": "Os", "note": "Its own record lists a doubt.", "r²SCAN+rVV10": 0.26, "PBEsol": 0.497, "HSE06": 0.375}, {"member": "Ir", "note": "Its own record lists a doubt.", "r²SCAN+rVV10": 0.349, "rev-vdW-DF2": 0.391, "PBEsol": 0.559, "HSE06": 0.254}, {"member": "Pt", "note": "Its own record lists a doubt.", "r²SCAN+rVV10": 0.699, "rev-vdW-DF2": 0.723, "PBEsol": 0.645, "HSE06": 0.732}, {"member": "Au", "r²SCAN+rVV10": 0.558, "rev-vdW-DF2": 0.369, "PBEsol": 0.409, "HSE06": 0.656}, {"member": "Pb", "note": "Its own record lists a doubt.", "r²SCAN+rVV10": 0.24, "rev-vdW-DF2": 0.212, "HSE06": 0.23}, {"member": "Bi", "note": "Its own record lists a doubt.", "r²SCAN+rVV10": 0.564, "rev-vdW-DF2": 0.487, "PBEsol": 0.441, "HSE06": 0.621}], "agreement": {"margin": 0.02, "all methods": {"on_each_member's_sign": {"agree": 39, "disagree": 0}, "on_each_pair's_order": {"agree": 573, "disagree": 121, "too_close_to_tell": 47}}, "rev-vdW-DF2 against r²SCAN+rVV10": {"on_each_member's_sign": {"agree": 38, "disagree": 0}, "on_each_pair's_order": {"agree": 638, "disagree": 31, "too_close_to_tell": 34}, "mean_difference": -0.0138, "mean_absolute_difference_as_percent_of_the_mean_size": 11.5, "mean_absolute_difference_in_changes_between_members_as_percent_of_their_mean_size": 20.3}, "PBEsol against r²SCAN+rVV10": {"on_each_member's_sign": {"agree": 38, "disagree": 0}, "on_each_pair's_order": {"agree": 594, "disagree": 73, "too_close_to_tell": 36}, "mean_difference": 0.0376, "mean_absolute_difference_as_percent_of_the_mean_size": 25.4, "mean_absolute_difference_in_changes_between_members_as_percent_of_their_mean_size": 42.0}, "HSE06 against r²SCAN+rVV10": {"on_each_member's_sign": {"agree": 38, "disagree": 0}, "on_each_pair's_order": {"agree": 619, "disagree": 38, "too_close_to_tell": 46}, "mean_difference": 0.018, "mean_absolute_difference_as_percent_of_the_mean_size": 11.5, "mean_absolute_difference_in_changes_between_members_as_percent_of_their_mean_size": 20.4}}}, {"quantity": "barrier for hopping, in any other direction, in eV", "methods_and_checks": ["Plane-wave PAW in the DFT code. Sites and paths were searched on a learned potential that was corrected to each member's first method, and were converged in every semilocal one, while any hybrid's values are single points. A barrier for hopping is the highest saddle on the lowest route that was found from the adatom's lowest site to a copy of it, less that site's energy. On flat faces, mostly of metals, r²SCAN+rVV10's barriers have a median error of 26% against 87 measurements, which misses our mark of 20%. Only 9 of them weren't on metals."], "members": [{"member": "H", "r²SCAN+rVV10": 1.843, "rev-vdW-DF2": 1.644, "PBEsol": 1.762, "HSE06": 2.132}, {"member": "B", "note": "Its own record lists a doubt, and the adatom is only metastable on the surface. A rearranged structure has an adsorption energy of -5.13 eV in r²SCAN+rVV10.", "PBEsol": 2.324}, {"member": "C", "note": "Its own record lists a doubt.", "r²SCAN+rVV10": 2.707, "rev-vdW-DF2": 2.476, "PBEsol": 2.382, "HSE06": 2.742}, {"member": "F", "note": "Its own record lists a doubt.", "r²SCAN+rVV10": 3.163, "rev-vdW-DF2": 2.843, "PBEsol": 2.834, "HSE06": 3.207}, {"member": "Na", "r²SCAN+rVV10": 0.801, "rev-vdW-DF2": 0.672, "PBEsol": 0.724, "HSE06": 0.717}, {"member": "Mg", "r²SCAN+rVV10": 0.959, "rev-vdW-DF2": 0.793, "PBEsol": 0.867, "HSE06": 0.876}, {"member": "Si", "r²SCAN+rVV10": 1.965, "rev-vdW-DF2": 1.941, "PBEsol": 2.014, "HSE06": 2.098}, {"member": "P", "note": "Its own record lists a doubt.", "r²SCAN+rVV10": 2.072, "rev-vdW-DF2": 2.06, "PBEsol": 2.29, "HSE06": 2.257}, {"member": "S", "note": "Its own record lists a doubt.", "r²SCAN+rVV10": 1.479, "rev-vdW-DF2": 1.663, "PBEsol": 1.874, "HSE06": 1.684}, {"member": "Cl", "r²SCAN+rVV10": 1.741, "rev-vdW-DF2": 1.502, "PBEsol": 1.505, "HSE06": 1.758}, {"member": "Ti", "note": "Its own record lists a doubt, and the adatom is only metastable on the surface. A rearranged structure has an adsorption energy of -4.13 eV in r²SCAN+rVV10.", "r²SCAN+rVV10": 2.17, "rev-vdW-DF2": 2.625, "PBEsol": 2.856, "HSE06": 2.064}, {"member": "V", "note": "Its own record lists a doubt.", "r²SCAN+rVV10": 1.827, "rev-vdW-DF2": 2.099, "PBEsol": 2.286, "HSE06": 1.726}, {"member": "Cr", "note": "Its own record lists a doubt.", "r²SCAN+rVV10": 0.994, "rev-vdW-DF2": 1.176, "PBEsol": 1.219, "HSE06": 1.019}, {"member": "Mn", "note": "Its own record lists a doubt.", "r²SCAN+rVV10": 1.36, "rev-vdW-DF2": 1.231, "PBEsol": 1.424, "HSE06": 1.2}, {"member": "Co", "note": "Its own record lists a doubt.", "r²SCAN+rVV10": 1.262, "rev-vdW-DF2": 1.44, "PBEsol": 1.74, "HSE06": 1.324}, {"member": "Ni", "note": "Its own record lists a doubt.", "r²SCAN+rVV10": 1.475, "rev-vdW-DF2": 1.516, "PBEsol": 1.541, "HSE06": 1.332}, {"member": "Cu", "r²SCAN+rVV10": 1.267, "rev-vdW-DF2": 0.994, "PBEsol": 1.137, "HSE06": 1.192}, {"member": "Zn", "r²SCAN+rVV10": 0.763, "rev-vdW-DF2": 0.586, "PBEsol": 0.785, "HSE06": 0.679}, {"member": "Ge", "note": "Its own record lists a doubt.", "r²SCAN+rVV10": 1.575, "rev-vdW-DF2": 1.568, "PBEsol": 1.759, "HSE06": 1.624}, {"member": "Y", "note": "Its own record lists a doubt.", "r²SCAN+rVV10": 2.689, "rev-vdW-DF2": 2.618, "PBEsol": 2.791, "HSE06": 2.577}, {"member": "Zr", "note": "Its own record lists a doubt.", "r²SCAN+rVV10": 2.786, "rev-vdW-DF2": 3.131, "PBEsol": 3.271, "HSE06": 2.819}, {"member": "Nb", "note": "Its own record lists a doubt.", "r²SCAN+rVV10": 2.196, "rev-vdW-DF2": 2.698, "PBEsol": 2.89, "HSE06": 2.179}, {"member": "Ru", "note": "Its own record lists a doubt.", "r²SCAN+rVV10": 1.085, "rev-vdW-DF2": 1.464, "PBEsol": 1.63, "HSE06": 1.058}, {"member": "Rh", "r²SCAN+rVV10": 1.128, "rev-vdW-DF2": 1.233, "PBEsol": 1.332, "HSE06": 1.067}, {"member": "Pd", "note": "Its own record lists a doubt.", "r²SCAN+rVV10": 0.813, "rev-vdW-DF2": 0.8, "PBEsol": 0.847, "HSE06": 0.781}, {"member": "Ag", "note": "Its own record lists a doubt.", "r²SCAN+rVV10": 0.64, "rev-vdW-DF2": 0.492, "PBEsol": 0.572, "HSE06": 0.613}, {"member": "In", "note": "Its own record lists a doubt.", "r²SCAN+rVV10": 0.901, "rev-vdW-DF2": 0.801, "PBEsol": 0.795, "HSE06": 0.896}, {"member": "Sn", "note": "Its own record lists a doubt.", "r²SCAN+rVV10": 1.401, "rev-vdW-DF2": 1.422, "PBEsol": 1.558, "HSE06": 1.407}, {"member": "Hf", "note": "Its own record lists a doubt, and the adatom is only metastable on the surface. A rearranged structure has an adsorption energy of -6.10 eV in r²SCAN+rVV10.", "r²SCAN+rVV10": 3.311, "rev-vdW-DF2": 3.22, "PBEsol": 3.52, "HSE06": 3.158}, {"member": "Ta", "note": "Its own record lists a doubt, and the adatom is only metastable on the surface. A rearranged structure has an adsorption energy of -5.09 eV in r²SCAN+rVV10.", "r²SCAN+rVV10": 2.976, "rev-vdW-DF2": 3.269, "PBEsol": 3.515, "HSE06": 3.017}, {"member": "W", "note": "Its own record lists a doubt.", "r²SCAN+rVV10": 2.046, "rev-vdW-DF2": 2.501, "PBEsol": 2.761, "HSE06": 1.95}, {"member": "Re", "note": "Its own record lists a doubt.", "r²SCAN+rVV10": 1.441, "rev-vdW-DF2": 1.845, "PBEsol": 2.188, "HSE06": 1.264}, {"member": "Os", "note": "Its own record lists a doubt.", "r²SCAN+rVV10": 1.294, "PBEsol": 2.012, "HSE06": 1.389}, {"member": "Ir", "note": "Its own record lists a doubt.", "r²SCAN+rVV10": 1.406, "rev-vdW-DF2": 1.568, "PBEsol": 1.846, "HSE06": 1.582}, {"member": "Pt", "note": "Its own record lists a doubt.", "r²SCAN+rVV10": 1.625, "rev-vdW-DF2": 1.449, "PBEsol": 1.578, "HSE06": 1.748}, {"member": "Au", "r²SCAN+rVV10": 0.748, "rev-vdW-DF2": 0.698, "PBEsol": 0.762, "HSE06": 0.657}, {"member": "Pb", "note": "Its own record lists a doubt.", "r²SCAN+rVV10": 1.12, "rev-vdW-DF2": 1.24, "PBEsol": 1.342, "HSE06": 1.144}, {"member": "Bi", "note": "Its own record lists a doubt.", "r²SCAN+rVV10": 1.3, "rev-vdW-DF2": 1.414, "PBEsol": 1.474, "HSE06": 1.395}]}, {"quantity": "adsorption energy, in eV", "methods_and_checks": ["Plane-wave PAW in the DFT code. Sites and paths were searched on a learned potential that was corrected to each member's first method, and were converged in every semilocal one, while any hybrid's values are single points. An adsorption energy is from the clean slab and the free atom, and is negative where the atom binds. Against 26 measured adsorption energies of metal atoms, nearly all on metals, r²SCAN+rVV10's median error is 26% (0.53 eV; always guessing the measured median gives 15%), and it binds too strongly in 21. That misses our mark of 10%."], "members": [{"member": "H", "r²SCAN+rVV10": -2.562, "rev-vdW-DF2": -2.56, "PBEsol": -2.533, "HSE06+D3(BJ)": -2.504}, {"member": "B", "note": "Its own record lists a doubt, and the adatom is only metastable on the surface. A rearranged structure has an adsorption energy of -5.13 eV in r²SCAN+rVV10.", "r²SCAN+rVV10": -4.941, "rev-vdW-DF2": -4.816, "PBEsol": -5.08, "HSE06+D3(BJ)": -4.947}, {"member": "C", "note": "Its own record lists a doubt.", "r²SCAN+rVV10": -4.431, "rev-vdW-DF2": -4.513, "PBEsol": -4.874, "HSE06+D3(BJ)": -4.43}, {"member": "N", "note": "Its own record lists a doubt.", "r²SCAN+rVV10": -2.54, "rev-vdW-DF2": -2.802, "PBEsol": -3.108, "HSE06+D3(BJ)": -2.634}, {"member": "F", "note": "Its own record lists a doubt.", "r²SCAN+rVV10": -4.808, "rev-vdW-DF2": -4.76, "PBEsol": -4.752, "HSE06+D3(BJ)": -4.569}, {"member": "Na", "r²SCAN+rVV10": -1.475, "rev-vdW-DF2": -1.309, "PBEsol": -1.353, "HSE06+D3(BJ)": -1.452}, {"member": "Mg", "r²SCAN+rVV10": -1.534, "rev-vdW-DF2": -1.324, "PBEsol": -1.438, "HSE06+D3(BJ)": -1.557}, {"member": "Si", "r²SCAN+rVV10": -3.388, "rev-vdW-DF2": -3.414, "PBEsol": -3.71, "HSE06+D3(BJ)": -3.499}, {"member": "P", "note": "Its own record lists a doubt.", "r²SCAN+rVV10": -2.868, "rev-vdW-DF2": -2.926, "PBEsol": -3.091, "HSE06+D3(BJ)": -3.052}, {"member": "S", "note": "Its own record lists a doubt.", "r²SCAN+rVV10": -3.579, "rev-vdW-DF2": -3.637, "PBEsol": -3.871, "HSE06+D3(BJ)": -3.721}, {"member": "Cl", "r²SCAN+rVV10": -3.263, "rev-vdW-DF2": -3.012, "PBEsol": -2.997, "HSE06+D3(BJ)": -3.181}, {"member": "Ti", "note": "Its own record lists a doubt, and the adatom is only metastable on the surface. A rearranged structure has an adsorption energy of -4.13 eV in r²SCAN+rVV10.", "r²SCAN+rVV10": -3.651, "rev-vdW-DF2": -4.045, "PBEsol": -4.357, "HSE06+D3(BJ)": -3.547}, {"member": "V", "note": "Its own record lists a doubt.", "r²SCAN+rVV10": -3.21, "rev-vdW-DF2": -3.387, "PBEsol": -3.604, "HSE06+D3(BJ)": -3.082}, {"member": "Cr", "note": "Its own record lists a doubt.", "r²SCAN+rVV10": -1.916, "rev-vdW-DF2": -2.055, "PBEsol": -2.096, "HSE06+D3(BJ)": -2.001}, {"member": "Mn", "note": "Its own record lists a doubt.", "r²SCAN+rVV10": -2.267, "rev-vdW-DF2": -2.102, "PBEsol": -2.392, "HSE06+D3(BJ)": -2.084}, {"member": "Fe", "r²SCAN+rVV10": -2.726, "rev-vdW-DF2": -2.538, "PBEsol": -2.959, "HSE06+D3(BJ)": -2.46}, {"member": "Co", "note": "Its own record lists a doubt.", "r²SCAN+rVV10": -2.722, "rev-vdW-DF2": -2.809, "PBEsol": -3.312, "HSE06+D3(BJ)": -2.346}, {"member": "Ni", "note": "Its own record lists a doubt.", "r²SCAN+rVV10": -2.839, "rev-vdW-DF2": -3.012, "PBEsol": -3.338, "HSE06+D3(BJ)": -2.482}, {"member": "Cu", "r²SCAN+rVV10": -2.494, "rev-vdW-DF2": -2.14, "PBEsol": -2.392, "HSE06+D3(BJ)": -2.177}, {"member": "Zn", "r²SCAN+rVV10": -1.078, "rev-vdW-DF2": -0.751, "PBEsol": -0.967, "HSE06+D3(BJ)": -1.04}, {"member": "Ga", "note": "Its own record lists a doubt.", "r²SCAN+rVV10": -2.382, "rev-vdW-DF2": -2.16, "PBEsol": -2.29, "HSE06+D3(BJ)": -2.386}, {"member": "Ge", "note": "Its own record lists a doubt.", "r²SCAN+rVV10": -2.984, "rev-vdW-DF2": -3.0, "PBEsol": -3.236, "HSE06+D3(BJ)": -3.008}, {"member": "Y", "note": "Its own record lists a doubt.", "r²SCAN+rVV10": -4.441, "rev-vdW-DF2": -4.293, "PBEsol": -4.564, "HSE06+D3(BJ)": -4.401}, {"member": "Zr", "note": "Its own record lists a doubt.", "r²SCAN+rVV10": -4.52, "rev-vdW-DF2": -4.859, "PBEsol": -5.188, "HSE06+D3(BJ)": -4.717}, {"member": "Nb", "note": "Its own record lists a doubt.", "r²SCAN+rVV10": -3.731, "rev-vdW-DF2": -4.178, "PBEsol": -4.386, "HSE06+D3(BJ)": -3.832}, {"member": "Ru", "note": "Its own record lists a doubt.", "r²SCAN+rVV10": -3.031, "rev-vdW-DF2": -3.567, "PBEsol": -3.997, "HSE06+D3(BJ)": -2.959}, {"member": "Rh", "r²SCAN+rVV10": -3.366, "rev-vdW-DF2": -3.675, "PBEsol": -4.083, "HSE06+D3(BJ)": -3.187}, {"member": "Pd", "note": "Its own record lists a doubt.", "r²SCAN+rVV10": -3.053, "rev-vdW-DF2": -2.834, "PBEsol": -3.061, "HSE06+D3(BJ)": -2.732}, {"member": "Ag", "note": "Its own record lists a doubt.", "r²SCAN+rVV10": -1.681, "rev-vdW-DF2": -1.438, "PBEsol": -1.577, "HSE06+D3(BJ)": -1.564}, {"member": "In", "note": "Its own record lists a doubt.", "r²SCAN+rVV10": -2.193, "rev-vdW-DF2": -1.991, "PBEsol": -2.052, "HSE06+D3(BJ)": -2.228}, {"member": "Sn", "note": "Its own record lists a doubt.", "r²SCAN+rVV10": -2.847, "rev-vdW-DF2": -2.845, "PBEsol": -3.002, "HSE06+D3(BJ)": -2.915}, {"member": "Sb", "r²SCAN+rVV10": -2.308, "rev-vdW-DF2": -2.379, "PBEsol": -2.432, "HSE06+D3(BJ)": -2.534}, {"member": "Hf", "note": "Its own record lists a doubt, and the adatom is only metastable on the surface. A rearranged structure has an adsorption energy of -6.10 eV in r²SCAN+rVV10.", "r²SCAN+rVV10": -4.991, "rev-vdW-DF2": -4.829, "PBEsol": -5.27, "HSE06+D3(BJ)": -4.866}, {"member": "Ta", "note": "Its own record lists a doubt, and the adatom is only metastable on the surface. A rearranged structure has an adsorption energy of -5.09 eV in r²SCAN+rVV10.", "r²SCAN+rVV10": -4.665, "rev-vdW-DF2": -4.809, "PBEsol": -5.323, "HSE06+D3(BJ)": -4.633}, {"member": "W", "note": "Its own record lists a doubt.", "r²SCAN+rVV10": -3.281, "rev-vdW-DF2": -3.748, "PBEsol": -3.961, "HSE06+D3(BJ)": -3.389}, {"member": "Re", "note": "Its own record lists a doubt.", "r²SCAN+rVV10": -2.735, "rev-vdW-DF2": -2.894, "PBEsol": -3.406, "HSE06+D3(BJ)": -2.537}, {"member": "Os", "note": "Its own record lists a doubt.", "r²SCAN+rVV10": -3.486, "PBEsol": -4.33, "HSE06+D3(BJ)": -3.452}, {"member": "Ir", "note": "Its own record lists a doubt.", "r²SCAN+rVV10": -3.841, "rev-vdW-DF2": -4.045, "PBEsol": -4.518, "HSE06+D3(BJ)": -3.74}, {"member": "Pt", "note": "Its own record lists a doubt.", "r²SCAN+rVV10": -4.234, "rev-vdW-DF2": -4.211, "PBEsol": -4.469, "HSE06+D3(BJ)": -4.058}, {"member": "Au", "r²SCAN+rVV10": -2.431, "rev-vdW-DF2": -2.142, "PBEsol": -2.296, "HSE06+D3(BJ)": -2.191}, {"member": "Pb", "note": "Its own record lists a doubt.", "r²SCAN+rVV10": -2.559, "rev-vdW-DF2": -2.638, "PBEsol": -2.749, "HSE06+D3(BJ)": -2.696}, {"member": "Bi", "note": "Its own record lists a doubt.", "r²SCAN+rVV10": -2.023, "rev-vdW-DF2": -2.189, "PBEsol": -2.199, "HSE06+D3(BJ)": -2.312}], "agreement": {"margin": 0.02, "all methods": {"on_each_member's_sign": {"agree": 42, "disagree": 0}, "on_each_pair's_order": {"agree": 757, "disagree": 89, "too_close_to_tell": 15}}, "PBEsol against r²SCAN+rVV10": {"on_each_member's_sign": {"agree": 42, "disagree": 0}, "on_each_pair's_order": {"agree": 798, "disagree": 51, "too_close_to_tell": 12}, "mean_difference": -0.275, "mean_absolute_difference_as_percent_of_the_mean_size": 10.9, "mean_absolute_difference_in_changes_between_members_as_percent_of_their_mean_size": 33.0}, "HSE06+D3(BJ) against r²SCAN+rVV10": {"on_each_member's_sign": {"agree": 42, "disagree": 0}, "on_each_pair's_order": {"agree": 803, "disagree": 45, "too_close_to_tell": 13}, "mean_difference": 0.047, "mean_absolute_difference_as_percent_of_the_mean_size": 4.4, "mean_absolute_difference_in_changes_between_members_as_percent_of_their_mean_size": 16.7}, "rev-vdW-DF2 against r²SCAN+rVV10": {"on_each_member's_sign": {"agree": 41, "disagree": 0}, "on_each_pair's_order": {"agree": 764, "disagree": 35, "too_close_to_tell": 21}, "mean_difference": -0.0255, "mean_absolute_difference_as_percent_of_the_mean_size": 6.2, "mean_absolute_difference_in_changes_between_members_as_percent_of_their_mean_size": 23.2}}}]}